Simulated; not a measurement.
{"guest": "F", "face": "Mo(321)", "about": "F on the face and between the atoms under it. That bears on whether it gathers at the face of a growing film of Mo, or is buried in it. The face was cut from the crystal with a = 3.15 Å. It has narrow (110) terraces, between close-packed steps.", "coverage": "3 F atoms in the cell, or 5.4 on each nm². One goes under the face while the others stay on their sites.", "method": "Plane-wave PAW DFT in VASP 6.6.1, with its usual datasets at 450 eV. rev-vdW-DF2 made the structures, from the proposals of the learned potential PET-MAD. RPBE, BEEF-vdW and r²SCAN+rVV10 are single points on those, with all lengths scaled to each one's own lattice. The face is an ideal one, in a small cell with no other defect, and energies are electronic unless they say otherwise. The slab is Mo39, 9.9 Å thick with its lowest 12 atoms held, in a cell of 0.56 nm² by 23.6 Å. Its k-mesh is 3×3 for structures and 4×5 shifted for energies, which are extrapolated from a Gaussian smearing of 0.2 eV, and have a dipole correction. The slab's runs have no spin, and each state was tested for a magnet from one start in rev-vdW-DF2. Against rev-vdW-DF2's, lengths are +0.9% in RPBE, +0.6% in BEEF-vdW, +0.0% in r²SCAN+rVV10. A depth is measured from the surface that a ball of radius 4 Å traces as it rolls over the film's nuclei. An atom is on the face where that is negative, shallow down to 2.15 Å, and deep from there to 4.3 Å.", "search": "PET-MAD relaxed 64 layers on the lone atom's sites, and DFT 3 of them. The layer is the lowest whose atoms all stay apart and on the face. The atom that goes under is PET-MAD's most weakly bound, among those whose removal moves no other by over 0.9 Å, if there are any. PET-MAD relaxed 480 starts of that atom, on the face and under it, and found 78 minima that leave the other atoms on their sites. DFT relaxed the lowest few of each zone, and also started in up to three shallow holes where PET-MAD has no minimum. A zone's state is the lowest that ended there. Any structure in which whole planes of the film had slid was set aside, even if lower, since these values are for the unfaulted film. PET-MAD then tried 0 bands between near minima, and 0 pushes of the atom. A top is the highest saddle that DFT converged on the lowest route that was found between two states, and was followed down on both sides. A route may begin at any site on the face whose depth is less than −0.8 Å, since moves along the face are taken to be easier. A lower state or route may exist, and a hop this near the face needn't have the bulk's barrier.", "known_errors": ["Our check against measurements, mostly quoted ones, had only lone atoms in pure metals, with no halogen and only two on a lattice site. It added the interstitials' zero-point energies. For the deepest H's energy against the enthalpy of solution in the bulk, in 14 cases (H), rev-vdW-DF2 was off by a mean 0.11 eV (24% of their mean size), and by 21% in the changes between them, which met our mark. The first figure is 42% in RPBE, 52% in BEEF-vdW and 23% in r²SCAN+rVV10. For the face's state against the deepest, beside the enthalpy of segregation, in 15 cases (C, S, Si and H), rev-vdW-DF2 was off by a mean 0.29 eV (23% of their mean size), and by 56% in the changes between them, which missed our mark. The first figure is 25% in RPBE, 25% in BEEF-vdW and 30% in r²SCAN+rVV10. Those on a lattice site were off by 0.70 eV (50%) and 0.75 eV (79%), against measurements that we had marked beforehand as weak.", "For the barriers against measured ones, most of which are of diffusion in the bulk and were set beside the inner hop's, in 15 cases (C, H, N and O), rev-vdW-DF2 was off by a mean 0.24 eV (18% of their mean size), and by 34% in the changes between them, which missed our mark. The first figure is 17% in RPBE, 19% in BEEF-vdW and 19% in r²SCAN+rVV10.", "In random samples, the differences between a case's states and tops moved by a mean 0.01 eV (1% of their mean size) and at most 0.10 eV, in 174 cases, with two more k-points each way in rev-vdW-DF2. Lone atoms' formation energies then moved by a mean 0.01 eV (1% of their mean size) and at most 0.14 eV, in 171 cases. The Bader charges' grid wasn't tested.", "Our DFT code, a second code with its own datasets, differed on the energies between states and tops by a mean 0.02 eV (1% of their mean size) and at most 0.14 eV, in 122 cases, and in r²SCAN+rVV10 by a mean 0.02 eV (1% of their mean size) and at most 0.15 eV, in 122 cases. It didn't repeat the formation energies.", "On lattice sites, a larger slab moved those differences in rev-vdW-DF2 by a mean 0.11 eV (13% of their mean size) and at most 0.53 eV, in 18 cases, and the formation energies by a mean 0.09 eV (5% of their mean size) and at most 0.59 eV, in 20 cases.", "Between the atoms, a larger slab moved those differences in rev-vdW-DF2 by a mean 0.08 eV (4% of their mean size) and at most 0.37 eV, in 9 cases, and the formation energies by a mean 0.05 eV (4% of their mean size) and at most 0.20 eV, in 9 cases.", "With three times the starts, on the same potential, 1 of 119 states and 1 of 15 tops were new or over 0.05 eV lower."], "states": {"on the face": {"mean_formation_energy_eV": {"from": "HF less ½ H2, in the gas", "rev-vdW-DF2": -1.93, "RPBE": -1.66, "BEEF-vdW": -1.86, "r²SCAN+rVV10": -2.16, "range": "0.50 eV, 26% of their mean size", "signs": "agree"}, "in_rev-vdW-DF2": {"depth_Å": -1.8, "height_over_the_clean_face's_outermost_atoms_Å": 1.7, "nearest_neighbours_Å": {"Mo": [2.07, 2.08]}, "nearest_other_guest_Å": 2.73, "bader_charge_e": -0.66, "largest_move_of_a_film_atom_Å": 0.16, "strain_energy_of_the_film_without_its_guests_on_the_structures_mesh_eV": 0.37, "wavenumbers_cm-1": "118 325 453", "it_and_its_neighbours_Å": "F 0.00 0.00 1.70; Mo 1.36 -0.23 0.15; Mo -1.37 -0.23 0.15; F -2.73 0.00 1.70; F 2.73 0.00 1.70"}}, "shallow": {"energy_over_that_on_the_face_eV": {"rev-vdW-DF2": 5.4, "RPBE": 5.58, "BEEF-vdW": 5.44, "r²SCAN+rVV10": 5.56, "range": "0.18 eV, 3% of their mean size", "signs": "agree"}, "in_rev-vdW-DF2": {"depth_Å": 0.98, "height_over_the_clean_face's_outermost_atoms_Å": -2.2, "nearest_neighbours_Å": {"Mo": [2.05, 2.05, 2.1, 2.17]}, "nearest_other_guest_Å": 4.73, "bader_charge_e": -0.82, "largest_move_of_a_film_atom_Å": 0.59, "strain_energy_of_the_film_without_its_guests_on_the_structures_mesh_eV": 2.43, "wavenumbers_cm-1": "251 386 544", "it_and_its_neighbours_Å": "F 0.00 0.00 -2.20; Mo -0.70 1.60 -3.27; Mo 1.51 -0.78 -1.06; Mo -1.72 -0.70 -1.21; Mo 0.35 -1.01 -4.09; F -0.94 -2.42 1.75; F -3.81 -2.35 1.92"}}, "deep": {"energy_over_that_on_the_face_eV": {"rev-vdW-DF2": 5.85, "RPBE": 6.03, "BEEF-vdW": 5.91, "r²SCAN+rVV10": 6.08, "range": "0.23 eV, 4% of their mean size", "signs": "agree"}, "in_rev-vdW-DF2": {"depth_Å": 3.9, "height_over_the_clean_face's_outermost_atoms_Å": -4.81, "nearest_neighbours_Å": {"Mo": [2.04, 2.05, 2.05, 2.05]}, "nearest_other_guest_Å": 6.68, "bader_charge_e": -0.81, "largest_move_of_a_film_atom_Å": 0.36, "strain_energy_of_the_film_without_its_guests_on_the_structures_mesh_eV": 2.29, "wavenumbers_cm-1": "334 508 538", "it_and_its_neighbours_Å": "F 0.00 0.00 -4.81; Mo -0.57 -1.96 -4.80; Mo -1.54 0.85 -3.75; Mo 1.51 0.87 -3.73; Mo 0.40 0.26 -6.80; F 2.80 -0.53 1.78; F -0.11 -0.53 1.85"}}}, "barriers": {"from the face to the shallow state": "rev-vdW-DF2's band along the straight way found no saddle, so any is too slight for it to resolve. The barrier is then about the rise from the lower state to the higher, and the way back is nearly free.", "from the shallow state to the deep state": "Unknown, which doesn't show that it's high. The search with the potential found no route."}, "run_times": ["rev-vdW-DF2 single points on a crystal at several volumes in VASP (1 atoms): 353 s on 16 vCPUs (AMD EPYC).", "RPBE single points on a crystal at several volumes in VASP (1 atoms): 25 s on 16 vCPUs (AMD EPYC).", "BEEF-vdW single points on a crystal at several volumes in VASP (1 atoms): 420 s on 16 vCPUs (AMD EPYC).", "r²SCAN+rVV10 single points on a crystal at several volumes in VASP (1 atoms): 94 s on 16 vCPUs (AMD EPYC).", "a search with the learned potential PET-MAD, 7 runs (39 to 42 atoms): 19 to 408 s each on 16 vCPUs (AMD EPYC, Intel Xeon).", "rev-vdW-DF2 relaxation of a slab in VASP, with the learned potential PET-MAD choosing the steps, 18 runs (39 to 42 atoms): 348 to 2,244 s each on 16 vCPUs (AMD EPYC, Intel Xeon).", "rev-vdW-DF2 single point on a slab in VASP, with Bader's charges by critic2, 7 runs (39 to 42 atoms): 517 to 926 s each on 16 vCPUs (AMD EPYC, Intel Xeon).", "RPBE, BEEF-vdW and r²SCAN+rVV10 single points on a slab in VASP, 4 runs (39 to 42 atoms): 3,189 to 3,281 s each on 16 vCPUs (AMD EPYC, Intel Xeon).", "rev-vdW-DF2 test for spin in VASP (39 atoms): 1,044 s on 16 vCPUs (AMD EPYC).", "rev-vdW-DF2 test for spin, force constants of a guest, and single point without it in VASP, 4 runs (42 atoms): 2,077 to 3,148 s each on 16 vCPUs (AMD EPYC, Intel Xeon).", "rev-vdW-DF2 band between two minima in VASP, with the learned potential PET-MAD choosing the steps (42 atoms): 3,930 s on 32 vCPUs (AMD EPYC).", "rev-vdW-DF2 relaxation of a molecule, and its single points in four functionals, in VASP, 2 runs (2 atoms): 132 to 278 s each on 16 vCPUs (AMD EPYC, Intel Xeon)."]}